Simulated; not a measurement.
{"formula": "CaTcO3", "space_group": "Pnma", "property": "phonon spectrum", "method": {"name": "harmonic phonons by finite displacements in r²SCAN", "program": "The DFT code for the forces and phonopy 4.13 for the interpolation, with our own scripts for the force constants and sums", "known_error": "In our tests of r²SCAN on magnetic insulators, mostly with a U, the highest optical frequency at Γ, without any longitudinal shift, was typically 1% from the measured one and at worst 35% (17 crystals), and the entropy, which lacks the spins' part, up to 22% too low (4)."}, "notes": ["The force constants are from frozen waves at 8 distinct wavevectors, on a superlattice that is at least 10 Å across.", "The LO–TO splitting is from Born charges and ε∞ found by perturbation theory with PBEsol+U, on the crystal as relaxed in PBEsol+U, with a U of 3.5 eV on Tc, so the longitudinal modes and the highest frequency are less sure than the rest.", "The sums over the modes are given whether or not the crystal survives to each temperature, and leave out anharmonicity, thermal expansion and the spins' part.", "An instability between the calculated wavevectors could be missed, as could a weak one to a uniform strain.", "The Debye temperature is that of a Debye spectrum with the same mean frequency, and can lie far from the usual one, which rests on the sound waves.", "The dispersion's lines are in the reciprocal axes of the conventional cell, and run from Γ up to the wave that doubles the primitive cell. A point with * is interpolated, which is least sure for the lowest branches, and can make a real mode imaginary. At ζ = 0 the longitudinal modes have their shift for that direction.", "Wavevectors q are in the reciprocal axes of the conventional cell.", "The remaining notes are on the crystal's structure and ground state.", "r²SCAN can choose the wrong magnetic order, or give one to a crystal that really has none."], "caution": "The crystal's structure or ground state is in some doubt; see the notes after the results.", "structure": {"cell": {"a": 5.559, "b": 7.723, "c": 5.397}, "sites": [["Ca", "4c", 0.0539, 0.25, 0.4869], ["Tc", "4a", 0, 0, 0], ["O", "4c", 0.4728, 0.25, 0.5925], ["O", "8d", 0.2041, 0.5476, 0.7007]], "relaxed_in": "r²SCAN", "starting_structure": "a measured one from the Crystallography Open Database"}, "values": {"has_imaginary_modes": false, "highest_frequency_cm-1": 750, "optical_frequencies_at_gamma_cm-1": [115, 138, 159, 165, 166, 171, 174, 176, 185, 186, 189, 191, 205, 220, 220, 230, 234, 243, 258, 273, 273, 289, 291, 292, 296, 296, 304, 312, 314, 334, 336, 342, 347, 350, 358, 362, 364, 391, 410, 417, 419, 419, 427, 444, 478, 513, 521, 528, 533, 542, 547, 650, 656, 657, 735, 736, 749], "frequencies_at_zone_boundary_cm-1": {"q = (0, 1/2, 0)": [77, 77, 86, 86, 150, 150, 159, 159, 169, 169, 190, 190, 195, 195, 196, 196, 227, 227, 235, 235, 247, 247, 257, 257, 278, 278, 295, 295, 319, 319, 323, 323, 327, 327, 348, 348, 351, 351, 371, 371, 416, 416, 416, 416, 432, 432, 451, 451, 520, 520, 538, 538, 620, 620, 653, 653, 730, 730, 741, 741], "q = (0, 0, 1/2)": [105, 105, 118, 118, 138, 138, 151, 151, 160, 160, 168, 168, 208, 208, 214, 214, 225, 225, 233, 233, 242, 242, 248, 248, 273, 273, 288, 288, 306, 306, 315, 315, 348, 348, 354, 354, 355, 355, 379, 379, 393, 393, 410, 410, 457, 457, 470, 470, 534, 534, 600, 600, 608, 608, 634, 634, 724, 724, 741, 741], "q = (1/2, 0, 1/2)": [106, 106, 122, 122, 146, 146, 160, 160, 161, 161, 165, 165, 184, 184, 196, 196, 201, 201, 233, 233, 235, 235, 245, 245, 268, 268, 290, 290, 317, 317, 331, 331, 342, 342, 351, 351, 369, 369, 386, 386, 407, 407, 414, 414, 451, 451, 479, 479, 510, 510, 529, 529, 535, 535, 658, 658, 725, 725, 741, 741], "q = (1/2, 0, 0)": [116, 116, 116, 116, 140, 140, 150, 150, 163, 163, 175, 175, 193, 193, 206, 206, 211, 211, 246, 246, 258, 258, 267, 267, 267, 267, 287, 287, 304, 304, 325, 325, 335, 335, 348, 348, 352, 352, 392, 392, 405, 405, 408, 408, 441, 441, 465, 465, 534, 534, 604, 604, 614, 614, 630, 630, 724, 724, 740, 740], "q = (0, 1/2, 1/2)": [116, 116, 126, 126, 135, 135, 150, 150, 160, 160, 164, 164, 216, 216, 218, 218, 233, 233, 234, 234, 250, 250, 255, 255, 265, 265, 269, 269, 313, 313, 319, 319, 342, 342, 349, 349, 364, 364, 381, 381, 398, 398, 400, 400, 457, 457, 464, 464, 603, 603, 605, 605, 613, 613, 615, 615, 732, 732, 732, 732], "q = (1/2, 1/2, 0)": [119, 119, 119, 119, 137, 137, 137, 137, 170, 170, 170, 170, 221, 221, 221, 221, 236, 236, 236, 236, 246, 246, 246, 246, 279, 279, 279, 279, 313, 313, 313, 313, 343, 343, 343, 343, 373, 373, 373, 373, 404, 404, 404, 404, 450, 450, 450, 450, 609, 609, 609, 609, 611, 611, 611, 611, 732, 732, 732, 732], "q = (1/2, 1/2, 1/2)": [124, 124, 124, 124, 142, 142, 142, 142, 161, 161, 161, 161, 190, 190, 190, 190, 221, 221, 221, 221, 245, 245, 245, 245, 283, 283, 283, 283, 318, 318, 318, 318, 359, 359, 359, 359, 368, 368, 368, 368, 406, 406, 406, 406, 466, 466, 466, 466, 519, 519, 519, 519, 630, 630, 630, 630, 732, 732, 732, 732]}, "dispersion_cm-1": {"(ζ, 0, 0)": {"ζ = 0": [0, 0, 0, 115, 138, 160, 165, 166, 171, 174, 176, 185, 186, 189, 191, 205, 220, 226, 230, 234, 243, 258, 273, 273, 289, 292, 293, 296, 296, 304, 312, 314, 336, 336, 347, 350, 358, 362, 364, 390, 391, 410, 417, 419, 427, 432, 444, 481, 513, 521, 533, 542, 547, 650, 656, 657, 724, 735, 736, 749], "ζ = 1/4*": [61, 68, 109, 132, 145, 147, 148, 159, 159, 170, 180, 180, 181, 187, 198, 199, 210, 225, 234, 247, 249, 253, 267, 274, 282, 286, 289, 294, 299, 312, 317, 320, 330, 338, 346, 347, 353, 358, 375, 396, 399, 405, 414, 416, 428, 436, 456, 476, 527, 540, 553, 560, 568, 641, 647, 655, 723, 731, 733, 749], "ζ = 1/2": [116, 116, 116, 116, 140, 140, 150, 150, 163, 163, 175, 175, 193, 193, 206, 206, 211, 211, 246, 246, 258, 258, 267, 267, 267, 267, 287, 287, 304, 304, 325, 325, 335, 335, 348, 348, 352, 352, 392, 392, 405, 405, 408, 408, 441, 441, 465, 465, 534, 534, 604, 604, 614, 614, 630, 630, 724, 724, 740, 740]}, "(0, ζ, 0)": {"ζ = 0": [0, 0, 0, 115, 141, 159, 165, 166, 171, 174, 176, 185, 189, 191, 202, 205, 220, 220, 230, 234, 243, 258, 273, 273, 289, 291, 292, 296, 299, 304, 314, 328, 334, 336, 342, 347, 350, 358, 362, 391, 410, 417, 417, 419, 419, 427, 444, 478, 513, 521, 528, 533, 547, 650, 656, 657, 728, 735, 736, 749], "ζ = 1/4*": [39, 44, 87, 105, 122, 153, 159, 166, 168, 184, 184, 188, 196, 200, 202, 208, 212, 216, 224, 235, 244, 250, 272, 273, 282, 282, 286, 304, 309, 313, 313, 326, 331, 335, 339, 349, 351, 358, 362, 383, 415, 416, 417, 418, 426, 429, 441, 470, 515, 526, 531, 544, 561, 650, 651, 655, 729, 733, 736, 747], "ζ = 1/2": [77, 77, 86, 86, 150, 150, 159, 159, 169, 169, 190, 190, 195, 195, 196, 196, 227, 227, 235, 235, 247, 247, 257, 257, 278, 278, 295, 295, 319, 319, 323, 323, 327, 327, 348, 348, 351, 351, 371, 371, 416, 416, 416, 416, 432, 432, 451, 451, 520, 520, 538, 538, 620, 620, 653, 653, 730, 730, 741, 741]}, "(0, 0, ζ)": {"ζ = 0": [0, 0, 0, 115, 138, 159, 165, 166, 171, 174, 176, 185, 186, 189, 191, 213, 220, 220, 230, 234, 243, 258, 273, 273, 290, 291, 292, 296, 304, 310, 312, 319, 334, 336, 342, 347, 350, 358, 364, 374, 410, 417, 419, 419, 422, 444, 453, 478, 513, 521, 528, 533, 542, 650, 656, 657, 720, 735, 736, 749], "ζ = 1/4*": [54, 70, 106, 136, 140, 147, 151, 154, 159, 165, 172, 181, 184, 187, 196, 214, 222, 225, 230, 238, 246, 257, 258, 267, 287, 288, 291, 295, 304, 308, 309, 318, 332, 343, 346, 348, 360, 363, 368, 373, 400, 406, 411, 416, 437, 459, 462, 474, 528, 538, 542, 554, 571, 640, 646, 656, 720, 732, 734, 749], "ζ = 1/2": [105, 105, 118, 118, 138, 138, 151, 151, 160, 160, 168, 168, 208, 208, 214, 214, 225, 225, 233, 233, 242, 242, 248, 248, 273, 273, 288, 288, 306, 306, 315, 315, 348, 348, 354, 354, 355, 355, 379, 379, 393, 393, 410, 410, 457, 457, 470, 470, 534, 534, 600, 600, 608, 608, 634, 634, 724, 724, 741, 741]}}, "density_of_states": {"bin_width_cm-1": 40, "percent_of_modes": [0, 1, 3, 10, 10, 10, 9, 8, 11, 6, 6, 6, 0, 5, 3, 3, 2, 0, 7]}, "mean_frequency_cm-1": 346, "mean_frequency_by_element_cm-1": {"Ca": 210, "Tc": 250, "O": 423}, "debye_temperature_of_the_mean_frequency_K": 663, "widest_gap_cm-1": 54, "branch_groups": [{"branches": 48, "range_cm-1": [0, 481], "kinetic_energy_percent": {"O": 51, "Ca": 25, "Tc": 24}}, {"branches": 8, "range_cm-1": [510, 663], "kinetic_energy_percent": {"O": 95}}, {"branches": 4, "range_cm-1": [717, 750], "kinetic_energy_percent": {"O": 96}}], "zero_point_energy_meV_per_atom": 64.3, "vibrational_free_energy_meV_per_atom": {"50 K": 64, "100 K": 63, "200 K": 55, "298 K": 40, "600 K": -45, "1000 K": -212}, "vibrational_entropy_J_per_K_mol_atoms": {"50 K": 0.7, "100 K": 3.7, "200 K": 11.7, "298 K": 18.7, "600 K": 33.9, "1000 K": 46.1}, "isochoric_heat_capacity_J_per_K_mol_atoms": {"50 K": 2.0, "100 K": 7.5, "200 K": 15.6, "298 K": 19.5, "600 K": 23.3, "1000 K": 24.3}, "isochoric_specific_heat_at_298_K_J_per_g_K": 0.524, "mean_on_site_force_constant_N_per_m": {"Ca": 119, "Tc": 445, "O": 197}, "rms_displacement_along_one_axis_at_298_K_Å": {"Ca": 0.08, "Tc": 0.051, "O": 0.078}, "rms_displacement_along_one_axis_at_0_K_Å": {"Ca": 0.048, "Tc": 0.029, "O": 0.056}, "rms_displacement_by_axis_at_298_K_Å": {"Ca": {"a": 0.077, "b": 0.083, "c": 0.08}, "Tc": {"a": 0.05, "b": 0.051, "c": 0.052}, "O": {"a": 0.077, "b": 0.079, "c": 0.077}}}, "ground_state": {"method": "r²SCAN", "program": "dft", "energy_above_hull_meV_per_atom": 0, "magnetic_order": "antiferromagnetic"}, "notes_on_the_results": {"notes": ["The optical frequencies at Γ are without the shift of the longitudinal modes, which takes none above the highest.", "The zone's boundary is listed only where a wave doubles the cell. The softest mode there has 52% of its kinetic energy on Tc, 26% on O and 21% on Ca, and moves the atoms mostly along c.", "The forces are those of its calculated antiferromagnetic order at 0 K.", "The remaining notes are on the crystal's structure and ground state.", "Without a U, the gap in r²SCAN of a compound with moments on an open d shell can be several times too narrow."]}, "run_times": {"this_property": ["r²SCAN single point, 81 runs (spin-polarised): from 20 s (20 atoms, 128 k-points) to 90 s (40 atoms, 64 k-points) on 16 vCPUs (AMD EPYC), summing to 76 min.", "PBEsol+U single point (20 atoms, 36 k-points, spin-polarised): 15 s on 4 vCPUs (AMD EPYC).", "PBEsol+U single point (20 atoms, 180 k-points, spin-polarised): 17 s on 16 vCPUs (AMD EPYC).", "PBEsol+U relaxation (20 atoms, 36 k-points, spin-polarised, 5 steps): 10 s on 16 vCPUs (AMD EPYC).", "PBEsol+U single point with band energies, 6 runs (20 atoms, 180 k-points, spin-polarised): from 12 s (bands at 15 k-points) to 32 s (bands at 102 k-points) on 16 vCPUs (AMD EPYC), summing to 2.0 min.", "PBEsol+U DFPT permittivity and Born charges with their ground state (20 atoms, 72 k-points, further k-points of its own for the field's response, spin-polarised): 71 s on 16 vCPUs (AMD EPYC).", "phonopy, phonon spectrum and thermal properties from given force constants (20 atoms): 4 s on 4 vCPUs (AMD EPYC).", "phonopy, phonon density of states from given force constants (20 atoms): 3 s on 4 vCPUs (AMD EPYC).", "phonopy, phonon dispersion from given force constants (20 atoms): 1 s on 4 vCPUs (AMD EPYC).", "Together these used 21 vCPU-hours."]}}